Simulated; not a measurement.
{"formula": "LiNp2I8", "space_group": "P-1", "property": "electric field gradients and quadrupole couplings", "method": {"name": "r²SCAN+rVV10", "program": "dft", "known_error": "In our tests on 74 crystals, none a known magnet or with a U, 83 quadrupole couplings lay typically 10% from the measured ones, but small ones can be far off, and in four salts with nearly degenerate d orbitals Fe's Mössbauer splittings were mostly 1.6 to 3 times too large."}, "notes": ["The gradients are for atoms at rest. Vzz is the tensor's principal value of largest size. A coupling is the size of eQVzz/h, for the isotope's tabulated quadrupole moment Q (Stone, IAEA, INDC(NDS)-0833, 2021). A site's number counts its element's sites in the structure's order.", "Spin–orbit coupling is left out, which can move the gradients at and beside Np and I. In our tests it moved some heavy elements' by next to nothing, and Bi's in Bi₂Se₃ by over half.", "The gradients are those of the magnetic state, whose order, uneven filling of the orbitals or slight distortion can give a site a gradient or an asymmetry that the structure's symmetry forbids. Where it makes a site's atoms differ, the largest is given. An NQR line leaves out the hyperfine field of that order, which would split it.", "The remaining notes are on the crystal's structure and ground state.", "A partly filled 5f shell has several states in r²SCAN, and a calculation can end in one that is up to 0.1 eV per atom above the lowest, with another gap and another ranking of the magnetic orders.", "The ground state's moments on neptunium are the spins alone, without the orbital moments that spin–orbit coupling brings. The real moments on neptunium, and their order, may be quite different, or they may vanish.", "r²SCAN puts the filled 5f levels of neptunium too high and the empty ones too low, so the real gap may be much wider than r²SCAN's, as it was by 1.5 to 2 eV in our tests of three dioxides.", "The ground state leaves out spin–orbit coupling, which may narrow its gap.", "r²SCAN+rVV10 can choose the wrong magnetic order, or give one to a crystal that really has none."], "caution": "Some of these results are doubtful; see the notes after them.", "values": {"sites": {"Li": {"Vzz_1e21_V_per_m2": -0.116, "asymmetry": 0.93, "isotope": "7Li", "quadrupole_coupling_size_MHz": 0.112, "highest_NQR_line_MHz": 0.064}, "Np": {"Vzz_1e21_V_per_m2": null}, "I1": {"Vzz_1e21_V_per_m2": -14.7, "asymmetry": 0.72, "Vzz_axis": "at 88° to its shortest bond (to Np)", "isotope": "127I", "quadrupole_coupling_size_MHz": 245, "highest_NQR_line_MHz": 67.9}, "I2": {"Vzz_1e21_V_per_m2": -10.5, "asymmetry": 0.83, "Vzz_axis": "at 87° to its shortest bond (to Li)", "isotope": "127I", "quadrupole_coupling_size_MHz": 174, "highest_NQR_line_MHz": 47.4}, "I3": {"Vzz_1e21_V_per_m2": -13.3, "asymmetry": 0.73, "Vzz_axis": "at 88° to its shortest bond (to Np)", "isotope": "127I", "quadrupole_coupling_size_MHz": 221, "highest_NQR_line_MHz": 61.1}, "I4": {"Vzz_1e21_V_per_m2": -13.7, "asymmetry": 0.3, "Vzz_axis": "at 89° to its shortest bond (to Np)", "isotope": "127I", "quadrupole_coupling_size_MHz": 227, "highest_NQR_line_MHz": 67.0}}}, "structure": {"cell": {"a": 7.854, "b": 7.944, "c": 8.453, "alpha": 86.71, "beta": 89.79, "gamma": 62.52}, "sites": [["Li", "1a", 0, 0, 0], ["Np", "2i", 0.2428, 0.0193, 0.635], ["I", "2i", -0.0015, 0.1977, 0.3247], ["I", "2i", 0.0515, 0.6716, 0.1842], ["I", "2i", 0.4343, 0.794, 0.9279], ["I", "2i", 0.4458, 0.2686, 0.5744]], "relaxed_in": "r²SCAN+rVV10", "starting_structure": "a calculated one from the Alexandria database"}, "ground_state": {"method": "r²SCAN+rVV10", "program": "dft", "energy_above_hull_meV_per_atom": 58, "magnetic_order": "ferromagnetic", "kind_of_order_is_decided_in_this_method": false}, "notes_on_the_results": {"notes": ["In 10²¹ V/m², Vzz comes out as +13.7 (asymmetry 0.24) at Np. That isn't given as a value, since the f shell may be partly filled, and this calculation can't be relied on for which of its orbitals are filled.", "By Löwdin's projections, I1's p orbital along the axis of Vzz holds 1.82 electrons, and the two across it 1.68 each on average; I3's p orbital along the axis of Vzz holds 1.81 electrons, and the two across it 1.73 each on average; I4's p orbital along the axis of Vzz holds 1.81 electrons, and the two across it 1.69 each on average. These counts move charge from anions to cations, so they compare only between sites with like neighbours, and to about 0.03 electron. In our tests an imbalance of under 0.2 electron followed the gradient poorly.", "Where the asymmetry is near 1, Vzz's sign and axis say little.", "The remaining notes are on the crystal's structure and ground state.", "The crystal's relaxation moved far from the starting structure.", "The magnetic order is undecided, since the lowest states are too close to rank with confidence.", "The gap depends on the order: in r²SCAN+rVV10 and on the same k-points, another state, with opposed spins and no net moment, has a gap of 0.22 eV."]}, "run_times": {"this_property": ["r²SCAN+rVV10 single point with electric field gradients, with its SCF unconverged, 2 runs (11 atoms, spin-polarised): 16 min (216 k-points) and 21 min (448 k-points) on 16 vCPUs (Intel Xeon).", "r²SCAN+rVV10 single point with electric field gradients, 2 runs (11 atoms, spin-polarised): 10 min (216 k-points) and 20 min (448 k-points) on 16 vCPUs (Intel Xeon).", "r²SCAN+rVV10 single point (11 atoms, 120 k-points, spin-polarised): 7.0 min on 16 vCPUs (AMD EPYC).", "Together these used 20 vCPU-hours."]}}